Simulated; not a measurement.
{"material": "amorphous Al₈₉Nb₁₁ oxide", "nominal_atomic_percent": {"Al": 34.1, "Nb": 4.21, "O": 61.69}, "how_its_cells_were_made": "The learned potential PET-MAD-S 1.6 cooled 6 melts of about 99 atoms (starting temperature 3100 to 3500 K) at 68 to 76 K/ps, with its pressure corrected to DFT's, to 45% of their starting temperature, and then to 300 K in a few ps. VASP, in r²SCAN+rVV10 without spin, then relaxed each glass's atoms and volume at 0 K. Springs kept the hot anions from pairing. So fast a quench leaves more disorder than a real glass has, and the composition may really crystallise or unmix.", "cell": "Number 1 of 6. One cell's values scatter about the glass's.", "atoms_in_the_cell": {"Al": 34, "Nb": 4, "O": 61}, "structure": {"method": "A learned potential's quench, last relaxed in r²SCAN+rVV10 by our DFT code.", "cubic_cell_side_angstrom": 10.32, "positions_angstrom": {"Al": [[0.54, 6.93, 4.59], [4.71, 3.42, 5.2], [7.41, 2.99, 4.1], [6.17, 5.67, 2.98], [0.36, 9.78, 6.35], [3.92, 4.73, 0.68], [7.97, 0.07, 4.52], [7.84, 5.71, 5.77], [0.81, 8.42, 9.33], [3.0, 0.04, 8.2], [2.86, 8.17, 4.74], [5.96, 7.94, 4.59], [1.17, 1.76, 7.53], [5.16, 8.06, 7.09], [5.47, 5.17, 8.18], [5.21, 0.89, 6.95], [2.06, 6.39, 1.84], [3.62, 7.53, 9.65], [7.27, 4.66, 0.67], [8.18, 4.71, 8.42], [3.63, 3.3, 8.07], [8.96, 2.57, 6.35], [1.65, 4.22, 5.91], [8.09, 9.21, 10.04], [0.03, 5.37, 9.84], [5.78, 8.65, 1.66], [8.35, 8.41, 6.88], [5.32, 0.83, 3.63], [2.91, 3.41, 3.0], [10.31, 3.58, 3.7], [0.24, 6.58, 7.34], [9.4, 6.12, 2.4], [8.32, 1.66, 1.83], [4.33, 1.64, 1.22]], "Nb": [[7.07, 2.05, 9.38], [3.01, 9.44, 2.0], [10.15, 9.39, 2.08], [1.28, 2.21, 0.58]], "O": [[3.94, 1.6, 7.98], [1.26, 10.07, 2.91], [0.93, 6.7, 9.05], [4.35, 7.64, 5.53], [8.88, 2.92, 3.06], [2.53, 8.84, 9.02], [3.0, 3.77, 4.8], [7.35, 8.45, 1.07], [3.02, 6.25, 0.31], [8.57, 5.46, 10.03], [2.79, 0.65, 0.99], [3.18, 3.03, 0.8], [0.04, 8.55, 7.67], [7.9, 1.65, 5.26], [6.35, 9.7, 4.23], [1.93, 0.29, 6.8], [5.42, 1.89, 10.22], [9.2, 6.89, 6.08], [4.11, 2.09, 2.96], [4.77, 4.04, 6.87], [7.89, 2.99, 0.69], [10.23, 5.38, 3.8], [7.82, 8.6, 8.5], [3.56, 9.52, 3.81], [5.03, 10.31, 1.98], [5.88, 4.08, 4.04], [1.35, 5.96, 6.04], [0.62, 3.68, 10.12], [4.5, 9.64, 7.42], [1.63, 1.24, 9.17], [1.68, 8.25, 1.23], [4.77, 6.93, 8.39], [6.68, 8.2, 6.27], [5.44, 7.42, 2.9], [8.76, 0.06, 2.91], [6.91, 6.42, 4.49], [4.31, 8.47, 0.66], [1.26, 2.95, 2.63], [9.01, 9.5, 5.62], [7.86, 0.63, 0.11], [9.78, 7.77, 3.09], [6.76, 1.7, 2.94], [1.22, 8.5, 5.35], [2.11, 7.1, 3.52], [9.85, 5.08, 7.95], [6.67, 1.04, 7.85], [10.14, 1.2, 1.17], [3.13, 5.0, 2.35], [4.11, 4.49, 9.2], [7.04, 5.64, 7.35], [7.81, 5.47, 2.22], [0.4, 5.89, 1.25], [8.38, 2.97, 8.03], [5.6, 4.99, 1.32], [9.98, 1.19, 6.94], [8.18, 4.04, 5.44], [9.88, 9.03, 0.13], [6.59, 4.19, 9.27], [1.99, 3.35, 7.41], [5.07, 1.63, 5.34], [0.31, 3.19, 5.4]]}}, "density": {"method": "The volume that VASP's r²SCAN+rVV10 gave after the learned potential's quench.", "known_error": "It was 4% from the measured density (root mean square) in 45 oxide glasses and dense films.", "g_per_cm3": 3.42}, "thermal_conductivity": {"method": "Calculated by the harmonic theory of Allen and Feldman, in r²SCAN+rVV10 without spin, by our plane-wave PAW DFT code. That relaxed the cell's atoms again at its volume, to 0.003 eV/Å, and found its force constants by perturbation theory, at 500 eV and Γ. They were interpolated to 4×4×4 wavevectors, with the long-ranged forces of the Born charges. A mode's diffusivity sums its couplings to the others by the heat flux, and we gave that sum's delta function a Gaussian's standard deviation of 1.5 meV, which is four spacings of the lower half of the modes. The modes have Bose–Einstein statistics, and the structure is frozen at every temperature. Anharmonicity, the long free paths of sound waves, any electrons' heat and a film's interfaces are left out.", "known_error": "It usually reads low, and it failed its check on films. For about 55 bulk oxide glasses at room temperature, it gave a median 0.8 of the measured value, and 0.65 to 1.1 for eight in ten. About a quarter of those were measured as diffusivities, which we multiplied by our own heat capacities. For 19 oxide and nitride films the median was 0.8 too, but that range was 0.5 to 1.6, and it predicted the changes between one laboratory's films no better than assuming none. In–Zn and In–Ga–Zn oxides read 0.45 to 0.75, and no oxide of Hf or Zr could be checked. Other temperatures are nearly unchecked, and the cold values can be much lower still, as Si₃N₄'s was at 100 K.", "at_300_k_w_per_m_k": 1.35, "along_x_y_and_z_at_300_k_w_per_m_k": [1.38, 1.22, 1.46], "by_temperature_w_per_m_k": {"100 K": 0.491, "150 K": 0.798, "200 K": 1.04, "250 K": 1.22, "300 K": 1.35, "400 K": 1.53, "500 K": 1.63, "600 K": 1.69}}, "dielectric_response": {"method": "Perturbation theory in r²SCAN+rVV10 by our DFT code, on a shifted 2×2×2 mesh, with the ions' part from the harmonic modes at Γ. One soft mode can dominate that part in a cell.", "known_error": "These weren't themselves checked against measurements. In 356 oxide cells both constants were a median 2% above those of a method in VASP, whose static constant erred by about 25% against measured oxides. That one was 1.6 to 1.8 times too high for five of nine films with much La or Zr, and only 0.4 to 0.6 of the four highest measured constants, those of Nb₂O₅, SrTa₂O₆, LaLuO₃ and a bismuth borate.", "electronic_dielectric_constant": 3.07, "static_dielectric_constant": 9.12, "mean_born_charges_e": {"Al": 2.84, "Nb": 5.05, "O": -1.92}}, "run_times": ["r²SCAN+rVV10 relaxation, perturbation theory with a field and Allen–Feldman sums in our DFT code (99 atoms): 368 s on 16 vCPUs (AMD EPYC)."]}